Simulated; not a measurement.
{"formula": "AgGa8", "space_group": "I4/mmm", "property": "orbital make-up of the electronic states", "method": {"name": "r²SCAN, with Löwdin's projections of the states", "program": "our DFT code", "known_error": "In our tests on 61 crystals, our DFT code and VASP agreed within 0.05 eV on a centre and 1 point on a share nine times in ten, but another choice of orbitals often changes a share by 10 to 60% of itself, and typically moves a centre by 0.1 eV, or by 0.3 for an early metal's d and 0.7 for a metal's p."}, "notes": ["Our DFT code projects the states on free atoms' orbitals, made orthogonal by Löwdin's method, and our own script averages over energy, so counts and shares are approximate.", "A shell's centre is the mean energy of the middle 80% of its filled states, over all its element's atoms, and its marks are the means around their 10% and 90% points. Its count includes its share of the bonds, so a formally empty shell has one too.", "Energies are from the Fermi level, and states are counted down to −12 eV, or −17 for Ga 4s and Ga 4p. A shell may have gaps between its marks, so its centre is a mean and needn't be a level. Weight in a distant band can pull a mark far out, and the centre too.", "Densities of states are of both spins, and are converged to about 5%, except beside narrow peaks and in dips. Those at the Fermi level are averaged over about 0.1 eV, so beside a steep edge they take in its tail.", "The rest of the states lies in shells that aren't named, such as most elements' outer s, or in no orbital, as between the atoms. Most metals' empty p shells aren't projected on, so their neighbours' counts and shares take in part of that weight."], "values": {"filled_shells": {"Ag 4d": {"electrons_per_atom": 9.7, "centre_eV": -5.4, "lower_mark_eV": -6.4, "upper_mark_eV": -4.0}, "Ga 4s": {"electrons_per_atom": 1.2, "centre_eV": -5.28, "lower_mark_eV": -10.0, "upper_mark_eV": -1.0}, "Ga 4p": {"electrons_per_atom": 1.8, "centre_eV": -4.44, "lower_mark_eV": -9.3, "upper_mark_eV": -0.7}}, "states_at_the_fermi_level_per_eV_per_atom": 0.36, "mean_states_per_eV_per_atom_in_ranges_from_the_fermi_level": {"−1.5 to 0 eV": 0.36, "−0.3 to 0 eV": 0.34, "0 to 0.3 eV": 0.32, "0 to 1.5 eV": 0.35}, "shares_at_the_fermi_level_percent": {"Ga 4p": 61, "Ga 4s": 32, "Ag 4d": 2, "the rest": 5}, "states_at_the_fermi_level_per_eV_per_atom_of_its_element": {"Ag 4d": 0.062, "Ga 4s": 0.13, "Ga 4p": 0.24}}, "structure": {"cell": {"a": 8.8, "c": 4.094}, "sites": [["Ag", "2a", 0, 0, 0], ["Ga", "8h", 0.335, 0.335, 0], ["Ga", "8i", 0.3308, 0, 0]], "relaxed_in": "r²SCAN", "starting_structure": "a calculated one from the Alexandria database"}, "ground_state": {"method": "r²SCAN", "program": "our DFT code", "energy_above_hull_meV_per_atom": 131, "magnetic_order": "none"}, "notes_on_the_results": {"notes": ["Within 1.5 eV of the Fermi level the density of states, per eV and atom and averaged over about 0.1 eV, is highest (0.41) at −0.90 eV. Within 1.5 eV of the Fermi level it is lowest (0.30) at −1.30 eV."]}, "run_times": {"this_property": ["Our DFT code, r²SCAN single point with density of states (9 atoms, 10×10×10 k-mesh, 18×18×18 k-mesh for the density of states): 28 s on 16 vCPUs (AMD EPYC)."]}}